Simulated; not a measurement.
{"formula": "Ce2C2Cl", "space_group": "C2/c", "property": "electric field gradients and quadrupole couplings", "method": {"name": "r²SCAN", "program": "dft", "known_error": "In our tests on 74 crystals, none a known magnet or with a U, 83 quadrupole couplings lay typically 10% from the measured ones, but small ones can be far off, and in four salts with nearly degenerate d orbitals Fe's Mössbauer splittings were mostly 1.6 to 3 times too large."}, "notes": ["The gradients are for atoms at rest. Vzz is the tensor's principal value of largest size. A coupling is the size of eQVzz/h, for the isotope's tabulated quadrupole moment Q (Stone, IAEA, INDC(NDS)-0833, 2021).", "Spin–orbit coupling is left out, which can move the gradients at and beside Ce. In our tests it moved some heavy elements' by next to nothing, and Bi's in Bi₂Se₃ by over half.", "The remaining notes are on the crystal's structure and ground state.", "r²SCAN leaves the 4f electron of trivalent Ce at the Fermi level, which can make an insulator a metal. A partly filled 4f shell has several states in r²SCAN, and a calculation can end in one that is up to 0.1 eV per atom above the lowest.", "r²SCAN can give a metal moments that are too large, or that the real one lacks, and can choose the wrong order."], "caution": "Some of these results are doubtful; see the notes after them.", "structure": {"cell": {"a": 14.646, "b": 4.14, "c": 6.605, "beta": 100.94}, "sites": [["Ce", "8f", 0.1504, 0.1921, 0.1502], ["C", "8f", 0.2217, 0.3677, 0.5279], ["Cl", "4e", 0, 0.7063, 0.25]], "relaxed_in": "r²SCAN", "starting_structure": "a calculated one from the Materials Project"}, "values": {"sites": {"Ce": {"Vzz_1e21_V_per_m2": null}, "C": {"Vzz_1e21_V_per_m2": -3.04, "asymmetry": 0.62}, "Cl": {"Vzz_1e21_V_per_m2": -1.37, "asymmetry": 0.13, "Vzz_axis": "at 56° to its shortest bond (to Ce)", "isotope": "35Cl", "quadrupole_coupling_size_MHz": 2.7, "highest_NQR_line_MHz": 1.35}}}, "ground_state": {"method": "r²SCAN", "program": "dft", "energy_above_hull_meV_per_atom": 0, "magnetic_order": "antiferromagnetic"}, "notes_on_the_results": {"notes": ["In 10²¹ V/m², Vzz comes out as −8.16 (asymmetry 0.46) at Ce. That isn't given as a value, since the f shell may be partly filled, and this calculation can't be relied on for which of its orbitals are filled.", "By Löwdin's projections, Cl's p orbital along the axis of Vzz holds 1.83 electrons, and the two across it 1.80 each on average. These counts move charge from anions to cations, so they compare only between sites with like neighbours, and to about 0.03 electron. In our tests an imbalance of under 0.2 electron followed the gradient poorly.", "At C, a coarser mesh of k-points may change the gradient by up to a quarter, or by 0.04 × 10²¹ V/m² where it is small.", "The gradients are those of the magnetic state, whose order, uneven filling of the orbitals or slight distortion can give a site a gradient or an asymmetry that the structure's symmetry forbids. Where it makes a site's atoms differ, the largest is given. Vzz runs from −8.16 to −7.65 at Ce. An NQR line leaves out the hyperfine field of that order, which would split it.", "The remaining notes are on the crystal's structure and ground state.", "One compound that might be among its lowest competing phases, Ce₁₈C₁₈Cl₁₁ (from the Materials Project, space group P-1, with 47 atoms in its primitive cell), went uncalculated, so the energy above the hull may be too low."]}, "run_times": {"this_property": ["r²SCAN single point with electric field gradients, with its SCF unconverged (20 atoms, 490 k-points, spin-polarised): 10 min on 16 vCPUs (AMD EPYC).", "r²SCAN single point with electric field gradients (20 atoms, 490 k-points, spin-polarised): 17 min on 32 vCPUs (AMD EPYC).", "r²SCAN single point with electric field gradients (20 atoms, 240 k-points, spin-polarised): 17 min on 16 vCPUs (AMD EPYC).", "r²SCAN single point (20 atoms, 280 k-points, spin-polarised): 18 min on 16 vCPUs (AMD EPYC).", "Together these used 21 vCPU-hours."]}}